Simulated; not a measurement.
{"formula": "LiGdO2", "space_group": "Pnma", "property": "Bader charges", "method": {"name": "r²SCAN, with Bader's analysis of the density", "program": "our DFT code", "known_error": "In our tests on over 100 crystals, our DFT code's and VASP's mean charges of an element differed by 0.01 e in the median, and by about 0.3 e at most, in perchlorates, where our DFT code's match a calculation with all the electrons."}, "notes": ["Sites are numbered by element in the order of the structure's list, and are given only where an element's atoms differ by 0.05 e or more.", "A Bader charge is not an oxidation state: in a salt it's usually smaller, and in an alloy it also counts how the atoms share the space.", "Our own script averages the atoms' charges, and gives any maximum of the density on a bond between two like atoms of a non-metal or metalloid to those atoms.", "The remaining notes are on the crystal's structure and ground state.", "The gap in r²SCAN is typically 20 to 30% too narrow, by our tests.", "r²SCAN can choose the wrong magnetic order, or give one to a crystal that really has none."], "values": {"mean_charges_e": {"Li": 0.88, "Gd": 2.1, "O": -1.49}, "charges_of_unlike_sites_e": {"O1": -1.53, "O2": -1.45}, "mean_basin_volumes_Å3": {"Li": 3.1, "Gd": 14.8, "O": 16.9}}, "structure": {"cell": {"a": 11.358, "b": 3.429, "c": 5.306}, "sites": [["Li", "4c", 0.0646, 0.25, 0.096], ["Gd", "4c", 0.3595, 0.25, 0.045], ["O", "4c", 0.0269, 0.25, 0.7448], ["O", "4c", 0.2019, 0.25, 0.2994]], "relaxed_in": "r²SCAN", "starting_structure": "a calculated one from the Materials Project"}, "ground_state": {"method": "r²SCAN", "program": "our DFT code", "energy_above_hull_meV_per_atom": 0, "magnetic_order": "antiferromagnetic"}, "run_times": {"this_property": ["Our DFT code, r²SCAN single point with Bader charges (16 atoms, 216 k-points, spin-polarised): 34 s on 16 vCPUs (AMD EPYC)."]}}